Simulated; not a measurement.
{"formula": "BaTeO3", "space_group": "P2_1/c", "property": "effective masses", "method": {"name": "r²SCAN+rVV10 without spin–orbit coupling or phonons, as the bare bands' conductivity masses, averaged over each edge's carriers at 300 K", "program": "The DFT code and BoltzTraP2 26.3.1"}, "notes": ["A carrier's mass is the harmonic mean over directions.", "The distance to the next band is the least at one k-point, among the states within 0.1 eV of the edge.", "Spin–orbit coupling on its heavy atoms can change the masses markedly.", "Coordinates of k are in the reciprocal axes of the conventional cell.", "The remaining notes are on the crystal's structure and ground state.", "The gap in r²SCAN+rVV10 is typically 20 to 30% too narrow, by our tests."], "caution": "Some of these results are doubtful; see the notes after them.", "values": {"electron_mass_mₑ": 3.4, "electron_masses_by_direction_mₑ": {"at 11° from [10−1]": 2.6, "along b": 3.7, "at 23° from the normal to the bc plane": 4.4}, "electron_density_of_states_mass_mₑ": 6.7, "effective_density_of_conduction_states_at_300_K_per_cm3": 4.4e+20, "conduction_bottom_at": "near k = (0.01, 0.08, 0.2)", "distance_to_the_next_conduction_band_eV": 0.08, "hole_mass_mₑ": 6.2, "hole_masses_by_direction_mₑ": {"at 26° from [101]": 4.4, "along b": 4.8, "at 7° from [10−1]": 21}, "hole_density_of_states_mass_mₑ": 13, "effective_density_of_valence_states_at_300_K_per_cm3": 1.2e+21, "valence_top_at": "Γ", "distance_to_the_next_valence_band_eV": 0.0}, "structure": {"cell": {"a": 6.072, "b": 6.828, "c": 8.601, "beta": 93.73}, "sites": [["Ba", "4e", 0.1256, 0.2259, 0.1709], ["Te", "4e", 0.3698, 0.7081, 0.0793], ["O", "4e", 0.1054, 0.6513, 0.595], ["O", "4e", 0.3577, -0.074, 0.7693], ["O", "4e", 0.2469, 0.5096, 0.9485]], "relaxed_in": "r²SCAN+rVV10", "starting_structure": "a calculated one from the Alexandria database"}, "ground_state": {"method": "r²SCAN+rVV10", "program": "dft", "energy_above_hull_meV_per_atom": 34, "magnetic_order": "none"}, "notes_on_the_results": {"notes": ["The remaining notes are on the crystal's structure and ground state.", "The crystal's relaxation moved far from the starting structure.", "The crystal's strongest bonds, judged by their lengths, formed layers before its relaxation, and now form a three-dimensional network.", "The crystal lies 34 meV per atom above another structure of this formula, a measured one (COD 1524714) in space group P2_1/m."], "on_the_method": {"known_error": "We have no test on bands as narrow as its electrons' and holes', whose masses depend strongly on the functional, and whose real carriers often hop as small polarons."}}, "run_times": {"this_property": ["r²SCAN+rVV10 single point with band energies, 6 runs (20 atoms, 36 k-points): from 17 s (bands at 277 k-points) to 28 s (bands at 320 k-points) on 16 vCPUs, summing to 2.2 min.", "r²SCAN+rVV10 single point with band energies (20 atoms, 36 k-points, bands at 1 k-point): 9 s on 4 vCPUs (AMD EPYC).", "BoltzTraP2, band interpolation and Boltzmann transport (20 atoms, 7 bands, 689 irreducible k-points): 22 s on 4 vCPUs (Intel Xeon).", "Together these used 38 vCPU-minutes."]}}